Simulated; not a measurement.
{"formula": "Bi7O5F11", "space_group": "C2", "property": "phonon spectrum", "method": {"name": "harmonic phonons by finite displacements in r²SCAN", "program": "The DFT code for the forces and phonopy 4.13 for the interpolation, with our own scripts for the force constants and sums", "known_error": "In our tests of r²SCAN on insulators without moments, the highest optical frequency at Γ, without any longitudinal shift, was typically 1.3% from the measured one (91 crystals) and the entropy at 298 K 1.2% (62), with nine in ten within about 6 and 4%, but one soft polar mode was 30% too low."}, "notes": ["The force constants are from frozen waves at 6 distinct wavevectors, on a superlattice that is at least 11 Å across.", "The LO–TO splitting is from Born charges and ε∞ found by perturbation theory with r²SCAN.", "The optical frequencies at Γ are without the shift of the longitudinal modes.", "The sums over the modes are given whether or not the crystal survives to each temperature, and leave out anharmonicity and thermal expansion.", "An instability between the calculated wavevectors could be missed, as could a weak one to a uniform strain.", "The Debye temperature is that of a Debye spectrum with the same mean frequency, and can lie far from the usual one, which rests on the sound waves.", "The dispersion's lines are in the reciprocal axes of the conventional cell, and run from Γ up to the wave that doubles the primitive cell. A point with * is interpolated, which is least sure for the lowest branches, and can make a real mode imaginary. At ζ = 0 the longitudinal modes have their shift for that direction.", "Wavevectors q are in the reciprocal axes of the conventional cell.", "The vibrations are calculated without spin–orbit coupling, which can shift them with such heavy atoms.", "The remaining notes are on the crystal's structure and ground state.", "With spin–orbit coupling a gap in r²SCAN is usually too narrow, so it needn't be nearer the real one than the gap without."], "values": {"has_imaginary_modes": false, "highest_frequency_cm-1": 617, "optical_frequencies_at_gamma_cm-1": [48, 52, 55, 64, 67, 71, 75, 83, 85, 92, 96, 97, 109, 115, 121, 121, 124, 127, 131, 134, 143, 143, 148, 150, 153, 155, 161, 168, 170, 171, 184, 185, 189, 190, 194, 199, 209, 213, 214, 218, 228, 230, 243, 246, 268, 268, 282, 290, 300, 309, 319, 333, 337, 339, 366, 385, 415, 449, 449, 474, 502, 517, 531, 544, 592, 595], "highest_longitudinal_frequency_at_gamma_cm-1": 617, "frequencies_at_zone_boundary_cm-1": {"q = (0, 0, 1/2)": [28, 30, 39, 39, 53, 61, 64, 67, 71, 74, 82, 89, 91, 92, 106, 109, 116, 117, 125, 127, 134, 135, 137, 138, 147, 149, 150, 152, 156, 166, 172, 172, 181, 185, 187, 190, 195, 197, 201, 209, 210, 218, 224, 235, 241, 251, 259, 270, 276, 278, 301, 304, 312, 318, 335, 336, 372, 383, 421, 427, 451, 473, 496, 498, 520, 524, 552, 593, 612], "q = (1, 0, 0)": [35, 35, 45, 53, 56, 60, 62, 62, 68, 78, 81, 82, 86, 96, 103, 104, 112, 116, 124, 126, 127, 132, 140, 143, 145, 150, 153, 154, 165, 170, 172, 175, 177, 186, 188, 192, 193, 203, 208, 211, 217, 225, 230, 238, 240, 245, 250, 276, 286, 296, 296, 309, 323, 326, 332, 337, 363, 377, 406, 417, 446, 451, 470, 503, 522, 547, 564, 589, 603], "q = (1/2, 1/2, 0)": [38, 42, 46, 51, 56, 58, 63, 69, 75, 76, 80, 84, 86, 86, 95, 103, 108, 113, 122, 128, 129, 134, 136, 140, 142, 144, 149, 156, 158, 165, 167, 173, 176, 185, 187, 196, 197, 203, 209, 215, 224, 233, 239, 243, 249, 256, 264, 269, 286, 293, 302, 318, 322, 337, 342, 347, 353, 377, 379, 413, 442, 450, 470, 510, 520, 526, 549, 591, 598], "q = (1, 0, 1/2)": [41, 41, 50, 54, 55, 58, 59, 68, 68, 74, 79, 82, 83, 89, 97, 105, 115, 116, 118, 122, 125, 136, 140, 144, 144, 150, 156, 160, 162, 169, 171, 175, 182, 184, 190, 195, 200, 200, 205, 212, 212, 221, 229, 230, 246, 250, 262, 277, 281, 285, 303, 308, 311, 322, 333, 333, 373, 389, 416, 424, 454, 466, 476, 484, 524, 528, 551, 592, 612], "q = (1/2, 1/2, 1/2)": [43, 46, 47, 51, 54, 57, 60, 62, 72, 74, 82, 83, 89, 94, 99, 107, 108, 112, 121, 127, 131, 132, 135, 139, 146, 149, 151, 155, 164, 165, 170, 173, 179, 182, 184, 193, 200, 206, 214, 217, 225, 236, 239, 244, 249, 254, 266, 274, 282, 288, 297, 316, 319, 332, 344, 348, 369, 377, 409, 423, 440, 457, 470, 474, 511, 528, 554, 593, 601]}, "dispersion_cm-1": {"(ζ, 0, 0)": {"ζ = 0": [0, 0, 0, 48, 52, 60, 64, 68, 71, 75, 84, 85, 93, 96, 100, 109, 116, 121, 122, 124, 127, 131, 134, 143, 147, 148, 153, 153, 155, 168, 169, 171, 182, 185, 189, 190, 194, 199, 209, 210, 213, 219, 227, 228, 239, 243, 256, 268, 282, 290, 297, 300, 319, 333, 334, 338, 366, 379, 405, 415, 449, 451, 474, 502, 527, 544, 564, 592, 601], "ζ = 1/2*": [18, 23, 42, 50, 53, 60, 61, 65, 69, 77, 81, 83, 92, 97, 101, 107, 113, 119, 122, 125, 129, 132, 138, 141, 145, 146, 151, 156, 162, 168, 170, 176, 180, 182, 190, 193, 198, 198, 206, 212, 212, 223, 228, 233, 241, 247, 249, 275, 281, 292, 298, 304, 321, 330, 335, 336, 364, 378, 405, 416, 448, 451, 472, 502, 525, 546, 565, 590, 602], "ζ = 1": [35, 35, 45, 53, 56, 60, 62, 62, 68, 78, 81, 82, 86, 96, 103, 104, 112, 116, 124, 126, 127, 132, 140, 143, 145, 150, 153, 154, 165, 170, 172, 175, 177, 186, 188, 192, 193, 203, 208, 211, 217, 225, 230, 238, 240, 245, 250, 276, 286, 296, 296, 309, 323, 326, 332, 337, 363, 377, 406, 417, 446, 451, 470, 503, 522, 547, 564, 589, 603]}, "(0, ζ, 0)": {"ζ = 0": [0, 0, 0, 48, 52, 55, 64, 67, 71, 75, 83, 85, 92, 96, 97, 109, 115, 121, 121, 126, 127, 131, 134, 143, 143, 148, 150, 155, 161, 165, 168, 170, 183, 184, 187, 189, 192, 194, 203, 211, 214, 219, 228, 230, 239, 246, 267, 268, 282, 290, 296, 308, 309, 332, 337, 339, 365, 380, 385, 416, 449, 450, 474, 517, 526, 531, 552, 595, 596], "ζ = 1/2*": [37, 40, 49, 51, 56, 56, 65, 67, 73, 80, 80, 82, 83, 87, 100, 103, 108, 109, 125, 130, 131, 133, 135, 140, 140, 144, 154, 154, 156, 164, 172, 173, 176, 183, 186, 197, 198, 204, 206, 217, 225, 231, 239, 245, 251, 256, 261, 275, 284, 294, 303, 314, 320, 336, 341, 348, 353, 377, 379, 413, 442, 450, 470, 515, 516, 525, 548, 591, 598], "ζ = 1": [35, 35, 45, 53, 56, 60, 62, 62, 68, 78, 81, 82, 86, 96, 103, 104, 112, 116, 124, 126, 127, 132, 140, 143, 145, 150, 153, 154, 165, 170, 172, 175, 177, 186, 188, 192, 193, 203, 208, 211, 217, 225, 230, 238, 240, 245, 250, 276, 286, 296, 296, 309, 323, 326, 332, 337, 363, 377, 406, 417, 446, 451, 470, 503, 522, 547, 564, 589, 603]}, "(0, 0, ζ)": {"ζ = 0": [0, 0, 0, 51, 52, 56, 64, 71, 75, 75, 83, 85, 92, 96, 97, 109, 115, 121, 122, 124, 129, 134, 143, 143, 148, 149, 153, 155, 158, 163, 169, 171, 179, 184, 185, 190, 194, 199, 208, 209, 213, 219, 228, 230, 233, 243, 267, 268, 282, 287, 292, 300, 314, 319, 333, 338, 366, 385, 415, 438, 449, 458, 490, 502, 522, 543, 544, 592, 612], "ζ = 1/4*": [15, 19, 36, 47, 48, 54, 67, 69, 74, 75, 83, 87, 90, 93, 102, 108, 115, 121, 123, 128, 133, 134, 140, 141, 146, 148, 149, 154, 158, 166, 169, 172, 180, 183, 187, 192, 195, 198, 207, 208, 210, 220, 222, 232, 239, 246, 264, 269, 279, 282, 297, 302, 313, 318, 333, 338, 369, 384, 417, 437, 445, 467, 490, 507, 513, 535, 549, 593, 612], "ζ = 1/2": [28, 30, 39, 39, 53, 61, 64, 67, 71, 74, 82, 89, 91, 92, 106, 109, 116, 117, 125, 127, 134, 135, 137, 138, 147, 149, 150, 152, 156, 166, 172, 172, 181, 185, 187, 190, 195, 197, 201, 209, 210, 218, 224, 235, 241, 251, 259, 270, 276, 278, 301, 304, 312, 318, 335, 336, 372, 383, 421, 427, 451, 473, 496, 498, 520, 524, 552, 593, 612]}}, "density_of_states": {"bin_width_cm-1": 40, "percent_of_modes": [2, 13, 11, 14, 13, 9, 7, 7, 5, 3, 3, 4, 3, 3, 2, 1]}, "mean_frequency_cm-1": 227, "mean_frequency_by_element_cm-1": {"Bi": 107, "O": 413, "F": 218}, "debye_temperature_of_the_mean_frequency_K": 435, "widest_gap_cm-1": 24, "branch_groups": [{"branches": 67, "range_cm-1": [0, 565], "kinetic_energy_percent": {"F": 49, "Bi": 31, "O": 20}}, {"branches": 2, "range_cm-1": [589, 617], "kinetic_energy_percent": {"O": 93}}], "zero_point_energy_meV_per_atom": 42.2, "vibrational_free_energy_meV_per_atom": {"50 K": 42, "100 K": 38, "200 K": 21, "298 K": -6, "600 K": -128, "1000 K": -348}, "vibrational_entropy_J_per_K_mol_atoms": {"50 K": 3.7, "100 K": 10.4, "200 K": 21.8, "298 K": 30.1, "600 K": 46.3, "1000 K": 58.8}, "isochoric_heat_capacity_J_per_K_mol_atoms": {"50 K": 6.4, "100 K": 13.1, "200 K": 19.5, "298 K": 22.0, "600 K": 24.1, "1000 K": 24.6}, "isochoric_specific_heat_at_298_K_J_per_g_K": 0.289, "mean_on_site_force_constant_N_per_m": {"Bi": 204, "O": 179, "F": 63}, "rms_displacement_along_one_axis_at_298_K_Å": {"Bi": 0.09, "O": 0.098, "F": 0.134}, "rms_displacement_along_one_axis_at_0_K_Å": {"Bi": 0.032, "O": 0.057, "F": 0.071}, "rms_displacement_by_axis_at_298_K_Å": {"Bi": {"a": 0.089, "b": 0.092, "c": 0.088}, "O": {"a": 0.102, "b": 0.109, "c": 0.082}, "F": {"a": 0.132, "b": 0.131, "c": 0.138}}}, "measured": ["Measured: highest zone-centre phonon 595 cm⁻¹ (Raman spectroscopy)."], "structure": {"cell": {"a": 13.547, "b": 5.536, "c": 9.178, "beta": 95.73}, "sites": [["Bi", "2a", 0, 0, 0], ["Bi", "4c", 0.0693, 0.6078, 0.7119], ["Bi", "4c", 0.1251, 0.0232, 0.4206], ["Bi", "4c", 0.193, 0.5953, 0.1392], ["O", "2b", 0, 0.8096, 0.5], ["O", "4c", 0.0573, 0.8233, 0.2257], ["O", "4c", 0.107, 0.7295, 0.9499], ["F", "2b", 0, 0.3037, 0.5], ["F", "4c", 0.0578, 0.3321, 0.2169], ["F", "4c", 0.1418, 0.972, 0.6918], ["F", "4c", 0.179, 0.2434, 0.981], ["F", "4c", 0.1894, 0.6587, 0.4643], ["F", "4c", 0.2439, 0.9671, 0.2419]], "relaxed_in": "r²SCAN", "starting_structure": "a measured one from the Crystallography Open Database"}, "ground_state": {"method": "r²SCAN", "program": "dft", "energy_above_hull_meV_per_atom": 0, "magnetic_order": "none"}, "notes_on_the_results": {"notes": ["The zone's boundary is listed only where a wave doubles the cell. The softest mode there has 82% of its kinetic energy on Bi and 13% on F, and moves the atoms mostly along b. F moves furthest.", "The remaining notes are on the crystal's structure and ground state.", "Without spin–orbit coupling, a wide gap in r²SCAN of an oxide of Bi is typically within about 10% of the measured edge of absorption."]}, "run_times": {"this_property": ["r²SCAN single point (23 atoms, 48 k-points): 25 s on 4 vCPUs (AMD EPYC).", "r²SCAN single point, 316 runs: from 11 s (23 atoms, 48 k-points) to 66 s (46 atoms, 24 k-points) on 16 vCPUs (AMD EPYC), summing to 3.2 h.", "r²SCAN DFPT permittivity and Born charges with their ground state (23 atoms, 30 k-points, further k-points of its own for the field's response): 25 s on 16 vCPUs (AMD EPYC).", "phonopy, phonon spectrum and thermal properties from given force constants (23 atoms): 26 s on 4 vCPUs (Intel Xeon).", "phonopy, phonon density of states from given force constants (23 atoms): 10 s on 4 vCPUs (Intel Xeon).", "phonopy, phonon dispersion from given force constants (23 atoms): 2 s on 4 vCPUs (Intel Xeon).", "Together these used 52 vCPU-hours."]}}